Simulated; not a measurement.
{"formula": "Ca3GdSb3", "space_group": "Cc", "property": "relaxed structure and formation energy", "method": {"name": "r²SCAN+rVV10", "program": "dft"}, "notes": ["A learned potential took the relaxation's first steps, and DFT finished it. No distortion of lower symmetry was looked for, except any that an order of spins or orbitals brings, so the crystal may be unstable against one.", "The values with spin–orbit coupling rest on a further run, with no atom moved and the spins started along c. All the others leave it out.", "The hull is built from a list of measured and predicted phases of these elements, in the same method. Most of those were relaxed by a learned potential and then loosely by DFT, which in a few left the potential's cell as it was.", "A label such as Ca1 counts that element's sites, in the structure's order.", "Our list of phases has no other structure of this formula, so none was compared.", "Without spin–orbit coupling, a narrow gap in r²SCAN+rVV10 of a compound of Sb, Te, Hg or Tl can be too wide as well as too narrow.", "With spin–orbit coupling a gap in r²SCAN+rVV10 is usually too narrow, so it needn't be nearer the real one than the gap without.", "r²SCAN+rVV10 can choose the wrong magnetic order, or give one to a crystal that really has none."], "structure": {"cell": {"a": 9.401, "b": 13.217, "c": 8.162, "beta": 125.14}, "sites": [["Ca", "4a", 0, 0.0007, 0], ["Ca", "4a", 0.101, 0.2483, 0.2127], ["Ca", "4a", 0.3149, 0.1791, 0.8486], ["Gd", "4a", 0.0691, 0.4267, 0.854], ["Sb", "4a", 0.2431, 0.3794, 0.6043], ["Sb", "4a", 0.3162, 0.0608, 0.4823], ["Sb", "4a", 0.4287, 0.3106, 0.2246]], "relaxed_in": "r²SCAN+rVV10", "before_relaxation": {"source": "a guess, made by putting other elements into another crystal's structure, and relaxing or resizing it with learned potentials", "space_group": "Cc", "cell": {"a": 9.473, "b": 13.308, "c": 8.223, "beta": 125.05}, "sites": [["Ca", "4a", 0, 0.0009, 0], ["Ca", "4a", 0.1021, 0.2489, 0.2156], ["Ca", "4a", 0.3145, 0.1788, 0.8508], ["Gd", "4a", 0.0691, 0.4268, 0.8548], ["Sb", "4a", 0.2419, 0.3797, 0.6059], ["Sb", "4a", 0.3179, 0.0604, 0.4846], ["Sb", "4a", 0.4291, 0.3104, 0.2261]]}}, "values": {"formation_energy_eV_per_atom": -1.282, "energy_above_hull_meV_per_atom": 0, "cohesive_energy_eV_per_atom": 4.04, "band_gap_eV": 0.7, "gap_is_direct": false, "least_direct_gap_eV": 0.95, "density_g_per_cm3": 5.15, "volume_Å3_per_atom": 29.62, "magnetic_order": "antiferromagnetic", "kind_of_order_is_decided_in_this_method": true, "net_moment_μB_per_formula_unit": 0.0, "formation_energy_with_spin_orbit_eV_per_atom": -1.282, "band_gap_with_spin_orbit_eV": 0.52, "dimensions_of_bonding": 3, "is_polar": true, "nearest_neighbours_Å": {"Gd–Sb": 3.09, "Ca–Sb": 3.13}, "neighbours": {"Ca1, Ca2 and Ca3": "6 Sb at 3.13 to 3.42 Å, 2 Ca at 3.57 to 3.58 Å and 1 Gd at 3.63 to 3.65 Å", "Gd": "6 Sb at 3.09 to 3.34 Å and 3 Ca (1 at 3.63, 1 at 3.64 and 1 at 3.65 Å)", "Sb1 and Sb2": "2 Gd at 3.09 to 3.33 Å and 6 Ca at 3.14 to 3.39 Å", "Sb3": "6 Ca at 3.13 to 3.42 Å and 2 Gd at 3.33 and 3.34 Å"}, "lowest_mixture_of_other_formulas": [{"formula": "Ca16Sb11", "space_group": "P-42_1m", "share_of_atoms": 0.551, "formation_energy_eV_per_atom": -1.224, "structure_is_from": "Alexandria"}, {"formula": "GdSb", "space_group": "Fm-3m", "share_of_atoms": 0.286, "formation_energy_eV_per_atom": -1.355, "structure_is_from": "the Materials Project"}, {"formula": "Ca5Sb3", "space_group": "Pnma", "share_of_atoms": 0.163, "formation_energy_eV_per_atom": -1.196, "structure_is_from": "the Materials Project"}], "energy_above_that_mixture_meV_per_atom": -25}, "notes_on_the_results": {"notes": ["The formation energy is relative to fcc Ca, ferromagnetic hcp Gd and rhombohedral Sb.", "The relaxed crystal is itself among the listed phases, one built by analogy with a form of Eu₃DySb₃.", "The band gap is indirect, from Γ to a point near k = (0.25, 0.5, 0.37). The least direct gap lies at Γ. Here k is in the reciprocal axes of the conventional cell."], "on_the_method": {"known_error": "On compounds with a large volume per atom in our tests, it missed measured formation enthalpies by 0.06 eV per atom and volumes by 1.7% on average. Its competing phases and elements may have used any of our builds. Put on one zero, their energies agreed within 0.13 meV per atom in nine of ten, but about one magnetic run in fifty ended in another state."}}, "run_times": {"relaxation_and_ground_state": ["The learned potential PET-OMat, first guess at the structure, which DFT may not use (14 atoms): 11 s on 4 vCPUs (AMD EPYC).", "r²SCAN+rVV10 single point, 2 runs (14 atoms, 3×3×3 k-mesh, spin-polarised): 49 s and 52 s (light settings) on 4 vCPUs (Intel Xeon).", "r²SCAN+rVV10 single point, 15 runs (spin-polarised): from 8 s (14 atoms, 3×3×3 k-mesh, light settings) to 45 s (14 atoms, 96 k-points) on 16 vCPUs, summing to 5.1 min.", "r²SCAN+rVV10 relaxation (14 atoms, 45 k-points, spin-polarised, 4 steps): 19 s on 16 vCPUs (AMD EPYC).", "r²SCAN+rVV10 single point with band energies, 3 runs (14 atoms, spin-polarised): from 16 s (3×3×3 k-mesh, bands at 18 k-points) to 67 s (96 k-points, bands at 134 k-points) on 16 vCPUs (AMD EPYC), summing to 2.3 min.", "r²SCAN+rVV10+SOC single point with band energies, 2 runs (14 atoms, 3×3×3 k-mesh): 1.7 min (bands at 18 k-points) and 2.9 min (with a search for the band edges over many further k-points) on 16 vCPUs (Intel Xeon).", "Together these used 3.4 vCPU-hours."]}}